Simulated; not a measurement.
{"formula": "GdTb(PO4)2", "space_group": "I-4m2", "property": "band gap", "method": {"name": "HSE06, without phonons or spin–orbit coupling", "program": "our DFT code"}, "notes": ["The least direct gap is taken within one spin.", "Real 4f levels can lie within the gap, and absorb light below it.", "HSE06 with spin–orbit coupling isn't set up here for magnets.", "Coordinates of k are in the reciprocal axes of the conventional cell.", "The remaining notes are on the crystal's structure and ground state.", "Tb is calculated as trivalent, with its 4f electrons held in the core, so their moment and levels are left out. Its PAW file is pslibrary's, regenerated with an added f projector that was set by agreement with VASP.", "r²SCAN can choose the wrong magnetic order, or give one to a crystal that really has none."], "caution": "The crystal's structure or ground state is in some doubt; see the notes after the results.", "structure": {"cell": {"a": 6.956, "c": 6.072}, "sites": [["Gd", "2a", 0, 0, 0], ["Tb", "2c", 0, 0.5, 0.25], ["P", "2b", 0, 0, 0.5], ["P", "2d", 0, 0.5, 0.75], ["O", "8i", 0.1746, 0, 0.6567], ["O", "8i", 0.327, 0, 0.0915]], "relaxed_in": "r²SCAN", "starting_structure": "a calculated one from the Materials Project"}, "values": {"band_gap_eV": 7.73, "gap_type": "indirect", "valence_top_at": "Γ", "conduction_bottom_at": "zone-boundary point k = (0.5, 0.5, 0)", "least_direct_gap_eV": 7.82, "least_direct_gap_at": "Γ", "band_gap_with_spin_orbit_eV": null}, "ground_state": {"method": "r²SCAN", "program": "our DFT code", "energy_above_hull_meV_per_atom": 1, "band_gap_eV": 5.16, "magnetic_order_without_the_4f_moments_of_Tb": "ferromagnetic", "kind_of_order_is_decided_in_this_method": false}, "notes_on_the_results": {"notes": ["Both edges belong to the majority spin.", "The remaining notes are on the crystal's structure and ground state.", "Tb's filled 4f level can really lie above the anions' bands, and narrow the gap greatly. Tb₂O₃'s measured optical gap is 3.8 eV (quoted by Gillen et al., arXiv:1208.0503), while in our test HSE06 gave 5.1 with Tb's 4f shell frozen.", "The magnetic order is undecided, since the lowest states are too close to rank with confidence."], "on_the_method": {"known_error": "In our tests on 19 crystals other than halides to which it gave over 6 eV, HSE06 missed the measured gap, mostly an edge of absorption, by 0.65 eV on average, and was usually too narrow."}}, "run_times": {"this_property": ["Our DFT code, HSE06 single point with band energies (12 atoms, 32 k-points, bands at 2 k-points, spin-polarised): 27 s on 16 vCPUs (AMD EPYC)."]}}